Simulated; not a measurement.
{"formula": "Sr3Sn2O7", "space_group": "Cmcm", "property": "band gap under pressure", "method": {"name": "r²SCAN, from cells of slightly less and more volume with the shape and atoms relaxed, at 0 K", "program": "dft", "known_error": "In our tests of r²SCAN on nine mostly stiff crystals without moments, the gap's dE/d ln V was on average 1.0 eV from the measured one and its dE/dP 7 meV per GPa, though a soft crystal's error per GPa can be many times that."}, "notes": ["The slopes leave out spin–orbit coupling, which can change them.", "The remaining notes are on the crystal's structure and ground state.", "The gap in r²SCAN is typically 20 to 30% too narrow, by our tests."], "caution": "Some of these results are doubtful; see the notes after them.", "values": {"gap_slope_with_pressure_meV_per_GPa": 72.3, "gap_slope_with_log_volume_eV": -9.99, "least_direct_gap_slope_with_log_volume_eV": -10.3, "hydrostatic_bulk_modulus_GPa": 138}, "structure": {"cell": {"a": 20.539, "b": 5.798, "c": 5.722}, "sites": [["Sr", "4c", 0, 0.2468, 0.25], ["Sr", "8g", 0.1868, 0.2388, 0.25], ["Sn", "8g", 0.0985, 0.7489, 0.25], ["O", "4c", 0, 0.6832, 0.25], ["O", "8e", 0.0842, 0, 0], ["O", "8e", 0.3897, 0, 0], ["O", "8g", 0.197, 0.8038, 0.25]], "relaxed_in": "r²SCAN", "starting_structure": "a calculated one from the Materials Project"}, "ground_state": {"method": "r²SCAN", "program": "dft", "energy_above_hull_meV_per_atom": 1, "band_gap_eV": 3.14, "band_gap_with_spin_orbit_eV": 3.15, "magnetic_order": "none"}, "notes_on_the_results": {"notes": ["With 2% less and more volume (steps of 0.02 in ln V), and the shape and atoms relaxed, the pressure changes by +2.90 and −2.63 GPa, which is a bulk modulus of 138 GPa. Each 1% of volume changes a by 0.33%, b by 0.30% and c by 0.37%.", "The r²SCAN gap changes by +203 meV when squeezed and by −196 meV when stretched, so dE/d ln V is −9.99 eV and dE/dP is 72.3 meV per GPa.", "The least direct gap changes by +210 meV when squeezed and by −202 meV when stretched, so its dE/d ln V is −10.30 eV and its dE/dP is 74.5 meV per GPa.", "Its elastic constants didn't settle whether the structure is mechanically stable, and these results are for it with its symmetry kept."]}, "run_times": {"this_property": ["r²SCAN relaxation in a fixed cell, 6 runs (24 atoms, 128 k-points): from 34 s (5 steps) to 48 s (6 steps) on 16 vCPUs, summing to 4.1 min.", "r²SCAN single point with band energies, 3 runs (24 atoms, 32 k-points, bands at 53 k-points): 8 to 12 s each on 16 vCPUs (AMD EPYC), summing to 28 s.", "Together these used 73 vCPU-minutes."]}}